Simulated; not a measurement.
{"material": "amorphous Y₀.₈Zr₀.₂O₁.₆ on GaN", "family": "amorphous insulators on GaN and silicon carbide", "design": {"channel": "GaN", "host": "Y", "guest": "Zr", "share": 0.2, "nitrogen": 0}, "what": "one periodic stack of partly crystallised Y₀.₈Zr₀.₂O₁.₆ and GaN(0001), with two interfaces", "formula": "Ga120Y32Zr8H18N120O73", "method": "Quenched from the melt with the learned potential PET-MAD, and partly relaxed in r²SCAN with the channel's inner planes held. The barriers use this stack's line-up, HSE06 edges for the channel, and dielectric-dependent PBE0 edges for the vibrating glass. The channel is two mirrored halves, whose backs are capped with hydrogen and face each other across a gap.", "check_against_measurements": {"summary": "Barriers for holes were compared with 18 photoemission values from three groups, mostly of simple oxides on GaN. A change of insulator within one group's values was 0.63 eV off, against 1.03 eV for predicting no change, but among the metal oxides alone it was hardly better than predicting no change. Barriers for electrons failed the same check (1.6 eV off, no better than no change), and oxynitrides, the interface's own dipole and the other properties are unchecked.", "properties": {"barrier for holes": {"bar": "missed, with an error in a change of 0.63 eV, where 0.5 was allowed and predicting no change gives 1.03", "least_change_taken_as_resolved": "0.65 eV"}}, "failed": {"barrier for electrons": "an error in a change of 1.63 eV, against a bar of 0.50 and 1.60 for predicting no change"}}, "known_limit": "Against 12 measured cases on GaN and SiC, ten of this method's conduction edges were within about 0.8 eV, as often high as low. MgO's was about 3 eV too low, and that of an oxide of Al and Ti 1.5 eV too high. So a change in the barrier for electrons between insulators was no better than predicting none.", "caveats": ["By our own rule, a cell is partly crystallised if its cations' strongest Bragg peak is over half a perfect crystal's. Glassy ones have 0.15 to 0.4 of it, and some lie between.", "The hybrid's gaps of these glasses can miss those of real films by about 2 eV either way. Silica's is 9.9 eV against a measured 8.9 (Afanas'ev and Stesmans, 2000), and MgO's barriers on GaN are 2.3 eV for holes and 0.1 for electrons, against a measured 1.2 and 2.8 (Supardan and colleagues, 2019)."], "quench_ps": 13.8, "partly_crystallised": true, "strongest_bragg_peak_of_the_cations": 0.54, "barriers_ev": {"electrons": 1.709, "holes": 0.744}, "r2scan_gap_at_one_k_point_ev": 2.353, "largest_force_left_ev_angstrom": 0.088, "structure_from_learned_potential": {"lattice_angstrom": [[9.567, 5.524, 0.0], [-9.567, 5.524, 0.0], [0.0, 0.0, 45.447]], "sites_fractional": [["Ga", 0.0099, 0.5048, 0.6181], ["Ga", 0.1698, 0.8388, 0.6182], ["Ga", 0.0063, 0.0002, 0.6166], ["Ga", 0.1608, 0.3281, 0.6193], ["Ga", 0.3376, 0.6676, 0.6197], ["Ga", 0.3354, 0.1716, 0.6188], ["Ga", 0.5028, 0.502, 0.6082], ["Ga", 0.6727, 0.8372, 0.6168], ["Ga", 0.4982, 0.9929, 0.6198], ["Ga", 0.6678, 0.3367, 0.6173], ["Ga", 0.8389, 0.6704, 0.6161], ["Ga", 0.8325, 0.1749, 0.6157], ["N", 0.174, 0.672, 0.604], ["N", 0.3384, 0.0051, 0.6043], ["N", 0.1691, 0.1696, 0.603], ["N", 0.3314, 0.4973, 0.6044], ["N", 0.5026, 0.8313, 0.6035], ["N", 0.5026, 0.3351, 0.6022], ["N", 0.6704, 0.6692, 0.6021], ["N", 0.8387, 0.0065, 0.6035], ["N", 0.6607, 0.1654, 0.6036], ["N", 0.8389, 0.501, 0.6037], ["N", 0.0035, 0.8344, 0.6021], ["N", 0.0032, 0.3375, 0.6028], ["Ga", 0.1676, 0.6677, 0.5609], ["Ga", 0.3343, 0.0006, 0.5612], ["Ga", 0.1672, 0.1674, 0.5605], ["Ga", 0.3302, 0.4997, 0.5599], ["Ga", 0.4999, 0.8334, 0.5607], ["Ga", 0.4999, 0.3308, 0.5591], ["Ga", 0.6694, 0.6692, 0.5588], ["Ga", 0.8347, 0.0014, 0.5604], ["Ga", 0.6649, 0.1655, 0.5605], ["Ga", 0.8344, 0.4997, 0.5606], ["Ga", 0.0015, 0.834, 0.5598], ["Ga", 0.0007, 0.3342, 0.5601], ["N", 0.0, 0.5, 0.5461], ["N", 0.1667, 0.8333, 0.5461], ["N", 0.0, 0.0, 0.5461], ["N", 0.1667, 0.3333, 0.5461], ["N", 0.3333, 0.6667, 0.5461], ["N", 0.3333, 0.1667, 0.5461], ["N", 0.5, 0.5, 0.5461], ["N", 0.6667, 0.8333, 0.5461], ["N", 0.5, 0.0, 0.5461], ["N", 0.6667, 0.3333, 0.5461], ["N", 0.8333, 0.6667, 0.5461], ["N", 0.8333, 0.1667, 0.5461], ["Ga", 0.0, 0.5, 0.5031], ["Ga", 0.1667, 0.8333, 0.5031], ["Ga", 0.0, 0.0, 0.5031], ["Ga", 0.1667, 0.3333, 0.5031], ["Ga", 0.3333, 0.6667, 0.5031], ["Ga", 0.3333, 0.1667, 0.5031], ["Ga", 0.5, 0.5, 0.5031], ["Ga", 0.6667, 0.8333, 0.5031], ["Ga", 0.5, 0.0, 0.5031], ["Ga", 0.6667, 0.3333, 0.5031], ["Ga", 0.8333, 0.6667, 0.5031], ["Ga", 0.8333, 0.1667, 0.5031], ["N", 0.1667, 0.6667, 0.489], ["N", 0.3333, 1.0, 0.489], ["N", 0.1667, 0.1667, 0.489], ["N", 0.3333, 0.5, 0.489], ["N", 0.5, 0.8333, 0.489], ["N", 0.5, 0.3333, 0.489], ["N", 0.6667, 0.6667, 0.489], ["N", 0.8333, 1.0, 0.489], ["N", 0.6667, 0.1667, 0.489], ["N", 0.8333, 0.5, 0.489], ["N", 0.0, 0.8333, 0.489], ["N", 1.0, 0.3333, 0.489], ["Ga", 0.1667, 0.6667, 0.4459], ["Ga", 0.3333, 1.0, 0.4459], ["Ga", 0.1667, 0.1667, 0.4459], ["Ga", 0.3333, 0.5, 0.4459], ["Ga", 0.5, 0.8333, 0.4459], ["Ga", 0.5, 0.3333, 0.4459], ["Ga", 0.6667, 0.6667, 0.4459], ["Ga", 0.8333, 1.0, 0.4459], ["Ga", 0.6667, 0.1667, 0.4459], ["Ga", 0.8333, 0.5, 0.4459], ["Ga", 0.0, 0.8333, 0.4459], ["Ga", 1.0, 0.3333, 0.4459], ["N", 0.0, 0.5, 0.4318], ["N", 0.1667, 0.8333, 0.4318], ["N", 0.0, 0.0, 0.4318], ["N", 0.1667, 0.3333, 0.4318], ["N", 0.3333, 0.6667, 0.4318], ["N", 0.3333, 0.1667, 0.4318], ["N", 0.5, 0.5, 0.4318], ["N", 0.6667, 0.8333, 0.4318], ["N", 0.5, 0.0, 0.4318], ["N", 0.6667, 0.3333, 0.4318], ["N", 0.8333, 0.6667, 0.4318], ["N", 0.8333, 0.1667, 0.4318], ["Ga", 0.0, 0.5, 0.3888], ["Ga", 0.1667, 0.8333, 0.3888], ["Ga", 0.0, 0.0, 0.3888], ["Ga", 0.1667, 0.3333, 0.3888], ["Ga", 0.3333, 0.6667, 0.3888], ["Ga", 0.3333, 0.1667, 0.3888], ["Ga", 0.5, 0.5, 0.3888], ["Ga", 0.6667, 0.8333, 0.3888], ["Ga", 0.5, 0.0, 0.3888], ["Ga", 0.6667, 0.3333, 0.3888], ["Ga", 0.8333, 0.6667, 0.3888], ["Ga", 0.8333, 0.1667, 0.3888], ["N", 0.1667, 0.6667, 0.3747], ["N", 0.3333, 1.0, 0.3747], ["N", 0.1667, 0.1667, 0.3747], ["N", 0.3333, 0.5, 0.3747], ["N", 0.5, 0.8333, 0.3747], ["N", 0.5, 0.3333, 0.3747], ["N", 0.6667, 0.6667, 0.3747], ["N", 0.8333, 1.0, 0.3747], ["N", 0.6667, 0.1667, 0.3747], ["N", 0.8333, 0.5, 0.3747], ["N", 0.0, 0.8333, 0.3747], ["N", 1.0, 0.3333, 0.3747], ["H", 0.3333, 1.0, 0.3523], ["H", 0.1667, 0.1667, 0.3523], ["H", 0.3333, 0.5, 0.3523], ["H", 0.5, 0.8333, 0.3523], ["H", 0.6667, 0.6667, 0.3523], ["H", 0.6667, 0.1667, 0.3523], ["H", 0.8333, 0.5, 0.3523], ["H", 0.0, 0.8333, 0.3523], ["H", 1.0, 0.3333, 0.3523], ["Ga", 0.0045, 0.5035, 0.0095], ["Ga", 0.1681, 0.8405, 0.9987], ["Ga", 0.0029, 0.0045, 0.9991], ["Ga", 0.1721, 0.3371, 0.0004], ["Ga", 0.3365, 0.668, 0.0017], ["Ga", 0.3367, 0.1685, 0.999], ["Ga", 0.5063, 0.4993, 0.9979], ["Ga", 0.6675, 0.8388, 0.9999], ["Ga", 0.5001, 0.002, 0.0006], ["Ga", 0.6774, 0.3381, 1.0], ["Ga", 0.8363, 0.6723, 0.9995], ["Ga", 0.8355, 0.1701, 0.0], ["N", 0.1697, 0.6735, 0.0146], ["N", 0.3344, 0.0024, 0.0142], ["N", 0.1698, 0.169, 0.0137], ["N", 0.3404, 0.5018, 0.0142], ["N", 0.5016, 0.8359, 0.0148], ["N", 0.5061, 0.3341, 0.0132], ["N", 0.668, 0.6694, 0.013], ["N", 0.837, 0.0042, 0.014], ["N", 0.669, 0.1689, 0.0144], ["N", 0.8386, 0.5078, 0.0152], ["N", 0.0016, 0.8374, 0.0139], ["N", 0.0031, 0.3354, 0.0151], ["Ga", 0.1694, 0.6703, 0.0582], ["Ga", 0.3337, 0.0007, 0.0569], ["Ga", 0.1672, 0.1662, 0.0568], ["Ga", 0.335, 0.4999, 0.057], ["Ga", 0.5011, 0.8343, 0.0574], ["Ga", 0.5002, 0.3333, 0.0564], ["Ga", 0.6661, 0.6667, 0.0564], ["Ga", 0.8341, 0.0001, 0.0569], ["Ga", 0.6667, 0.1668, 0.0571], ["Ga", 0.8317, 0.501, 0.0584], ["Ga", 0.0004, 0.8341, 0.0567], ["Ga", 0.0001, 0.331, 0.0584], ["N", 0.0, 0.5, 0.0712], ["N", 0.1667, 0.8333, 0.0712], ["N", 0.0, 0.0, 0.0712], ["N", 0.1667, 0.3333, 0.0712], ["N", 0.3333, 0.6667, 0.0712], ["N", 0.3333, 0.1667, 0.0712], ["N", 0.5, 0.5, 0.0712], ["N", 0.6667, 0.8333, 0.0712], ["N", 0.5, 0.0, 0.0712], ["N", 0.6667, 0.3333, 0.0712], ["N", 0.8333, 0.6667, 0.0712], ["N", 0.8333, 0.1667, 0.0712], ["Ga", 0.0, 0.5, 0.1143], ["Ga", 0.1667, 0.8333, 0.1143], ["Ga", 0.0, 0.0, 0.1143], ["Ga", 0.1667, 0.3333, 0.1143], ["Ga", 0.3333, 0.6667, 0.1143], ["Ga", 0.3333, 0.1667, 0.1143], ["Ga", 0.5, 0.5, 0.1143], ["Ga", 0.6667, 0.8333, 0.1143], ["Ga", 0.5, 0.0, 0.1143], ["Ga", 0.6667, 0.3333, 0.1143], ["Ga", 0.8333, 0.6667, 0.1143], ["Ga", 0.8333, 0.1667, 0.1143], ["N", 0.1667, 0.6667, 0.1284], ["N", 0.3333, 1.0, 0.1284], ["N", 0.1667, 0.1667, 0.1284], ["N", 0.3333, 0.5, 0.1284], ["N", 0.5, 0.8333, 0.1284], ["N", 0.5, 0.3333, 0.1284], ["N", 0.6667, 0.6667, 0.1284], ["N", 0.8333, 1.0, 0.1284], ["N", 0.6667, 0.1667, 0.1284], ["N", 0.8333, 0.5, 0.1284], ["N", 0.0, 0.8333, 0.1284], ["N", 1.0, 0.3333, 0.1284], ["Ga", 0.1667, 0.6667, 0.1714], ["Ga", 0.3333, 1.0, 0.1714], ["Ga", 0.1667, 0.1667, 0.1714], ["Ga", 0.3333, 0.5, 0.1714], ["Ga", 0.5, 0.8333, 0.1714], ["Ga", 0.5, 0.3333, 0.1714], ["Ga", 0.6667, 0.6667, 0.1714], ["Ga", 0.8333, 1.0, 0.1714], ["Ga", 0.6667, 0.1667, 0.1714], ["Ga", 0.8333, 0.5, 0.1714], ["Ga", 0.0, 0.8333, 0.1714], ["Ga", 1.0, 0.3333, 0.1714], ["N", 0.0, 0.5, 0.1855], ["N", 0.1667, 0.8333, 0.1855], ["N", 0.0, 0.0, 0.1855], ["N", 0.1667, 0.3333, 0.1855], ["N", 0.3333, 0.6667, 0.1855], ["N", 0.3333, 0.1667, 0.1855], ["N", 0.5, 0.5, 0.1855], ["N", 0.6667, 0.8333, 0.1855], ["N", 0.5, 0.0, 0.1855], ["N", 0.6667, 0.3333, 0.1855], ["N", 0.8333, 0.6667, 0.1855], ["N", 0.8333, 0.1667, 0.1855], ["Ga", 0.0, 0.5, 0.2286], ["Ga", 0.1667, 0.8333, 0.2286], ["Ga", 0.0, 0.0, 0.2286], ["Ga", 0.1667, 0.3333, 0.2286], ["Ga", 0.3333, 0.6667, 0.2286], ["Ga", 0.3333, 0.1667, 0.2286], ["Ga", 0.5, 0.5, 0.2286], ["Ga", 0.6667, 0.8333, 0.2286], ["Ga", 0.5, 0.0, 0.2286], ["Ga", 0.6667, 0.3333, 0.2286], ["Ga", 0.8333, 0.6667, 0.2286], ["Ga", 0.8333, 0.1667, 0.2286], ["N", 0.1667, 0.6667, 0.2427], ["N", 0.3333, 1.0, 0.2427], ["N", 0.1667, 0.1667, 0.2427], ["N", 0.3333, 0.5, 0.2427], ["N", 0.5, 0.8333, 0.2427], ["N", 0.5, 0.3333, 0.2427], ["N", 0.6667, 0.6667, 0.2427], ["N", 0.8333, 1.0, 0.2427], ["N", 0.6667, 0.1667, 0.2427], ["N", 0.8333, 0.5, 0.2427], ["N", 0.0, 0.8333, 0.2427], ["N", 1.0, 0.3333, 0.2427], ["H", 0.3333, 1.0, 0.2651], ["H", 0.1667, 0.1667, 0.2651], ["H", 0.3333, 0.5, 0.2651], ["H", 0.5, 0.8333, 0.2651], ["H", 0.6667, 0.6667, 0.2651], ["H", 0.6667, 0.1667, 0.2651], ["H", 0.8333, 0.5, 0.2651], ["H", 0.0, 0.8333, 0.2651], ["H", 1.0, 0.3333, 0.2651], ["O", 0.3757, 0.2822, 0.8198], ["O", 0.5147, 0.918, 0.9054], ["Y", 0.6724, 0.0583, 0.8172], ["Y", 0.8792, 0.0571, 0.6757], ["O", 0.3273, 0.0744, 0.777], ["Y", 0.5295, 0.7731, 0.8726], ["O", 0.1687, 0.3475, 0.9608], ["O", 0.6044, 0.2087, 0.8469], ["O", 0.3794, 0.7657, 0.7236], ["O", 0.1233, 0.1567, 0.7789], ["O", 0.5664, 0.1365, 0.7274], ["Y", 0.9053, 0.0199, 0.7473], ["O", 0.8393, 0.6784, 0.9585], ["O", 0.9854, 0.9154, 0.7168], ["O", 0.7345, 0.9283, 0.711], ["O", 0.7254, 0.3715, 0.961], ["O", 0.1437, 0.325, 0.6601], ["O", 0.7008, 0.8426, 0.6565], ["O", 0.6792, 0.8614, 0.9592], ["Y", 0.9862, 0.5365, 0.8061], ["O", 0.8112, 0.4715, 0.8433], ["O", 0.5067, 0.4795, 0.9571], ["O", 0.6504, 0.1905, 0.9073], ["O", 0.0816, 0.0928, 0.8403], ["O", 0.7338, 0.4695, 0.9016], ["Y", 0.1846, 0.0228, 0.6884], ["O", 0.3983, 0.2155, 0.8973], ["Y", 0.0016, 0.7504, 0.748], ["Y", 0.4086, 0.5056, 0.8195], ["Y", 0.8993, 0.5333, 0.9316], ["O", 0.4997, 0.9931, 0.9602], ["O", 0.3972, 0.5073, 0.7693], ["O", 0.7023, 0.7457, 0.8989], ["Y", 0.6135, 0.3542, 0.8117], ["Zr", 0.3249, 0.811, 0.8191], ["O", 0.7837, 0.7859, 0.7601], ["O", 0.0268, 0.8691, 0.7909], ["O", 0.208, 0.8778, 0.7201], ["Y", 0.0264, 0.2374, 0.8112], ["Y", 0.3476, 0.5121, 0.9355], ["O", 0.4905, 0.9282, 0.8478], ["O", 0.1708, 0.854, 0.9584], ["Zr", 0.7857, 0.3163, 0.872], ["Y", 0.3345, 0.2688, 0.7596], ["O", 0.5051, 0.9673, 0.6606], ["Y", 0.3504, 0.3913, 0.6846], ["Y", 0.235, 0.569, 0.7527], ["O", 0.8386, 0.6705, 0.6558], ["O", 0.1907, 0.7186, 0.7819], ["Y", 0.4553, 0.0614, 0.8778], ["Zr", 0.0412, 0.3774, 0.6943], ["Y", 0.1635, 0.5207, 0.8751], ["Zr", 0.177, 0.0226, 0.9305], ["Zr", 0.6683, 0.044, 0.9338], ["Zr", 0.0903, 0.7944, 0.8725], ["Y", 0.6317, 0.1676, 0.6823], ["Y", 0.794, 0.7621, 0.6925], ["Y", 0.5435, 0.319, 0.9329], ["O", 0.5691, 0.3736, 0.763], ["Y", 0.0157, 0.2304, 0.927], ["O", 0.9826, 0.8492, 0.9075], ["Y", 0.9114, 0.968, 0.873], ["O", 0.8674, 0.2235, 0.8469], ["O", 0.8241, 0.0223, 0.9119], ["O", 0.0655, 0.4179, 0.7835], ["O", 0.8261, 0.1968, 0.6561], ["O", 0.6596, 0.3481, 0.6577], ["O", 0.9479, 0.3794, 0.9034], ["O", 0.3417, 0.6554, 0.9018], ["O", 0.0037, 0.0009, 0.9577], ["O", 0.8364, 0.0357, 0.7924], ["O", 0.227, 0.4471, 0.7136], ["Y", 0.7427, 0.34, 0.7489], ["O", 0.3361, 0.1631, 0.9581], ["O", 0.4801, 0.515, 0.8669], ["O", 0.8285, 0.3295, 0.7053], ["O", 0.033, 0.5184, 0.6593], ["O", 0.2525, 0.9328, 0.9012], ["O", 0.0673, 0.5643, 0.7179], ["O", 0.8631, 0.554, 0.7736], ["O", 0.4814, 0.9147, 0.7898], ["O", 0.5546, 0.604, 0.7028], ["O", 0.1786, 0.8562, 0.6581], ["O", 0.8046, 0.5988, 0.7184], ["Zr", 0.8175, 0.8263, 0.9354], ["O", 0.9164, 0.7811, 0.8516], ["Y", 0.8131, 0.8148, 0.8076], ["Y", 0.8481, 0.5082, 0.6801], ["O", 0.1222, 0.6646, 0.8444], ["O", 0.1079, 0.1164, 0.902], ["O", 0.3483, 0.6577, 0.6599], ["O", 0.0882, 0.66, 0.9036], ["O", 0.9756, 0.191, 0.7136], ["Y", 0.3137, 0.8041, 0.9311], ["Y", 0.6182, 0.583, 0.7497], ["Y", 0.2709, 0.2734, 0.8694], ["O", 0.2476, 0.9407, 0.8409], ["O", 0.6448, 0.5862, 0.815], ["O", 0.3022, 0.2264, 0.7144], ["O", 0.2055, 0.3797, 0.9019], ["O", 0.191, 0.3885, 0.8408], ["O", 0.3383, 0.2054, 0.6579], ["Y", 0.3992, 0.9558, 0.7489], ["O", 0.7282, 0.2563, 0.7917], ["Zr", 0.1846, 0.0405, 0.8078], ["O", 0.368, 0.6684, 0.8353], ["Y", 0.5276, 0.7906, 0.6892], ["Y", 0.2147, 0.7251, 0.6875], ["Y", 0.7047, 0.5917, 0.8665], ["O", 0.8386, 0.1805, 0.9599], ["O", 0.3156, 0.6573, 0.9622], ["O", 0.0149, 0.9947, 0.6568], ["O", 0.7237, 0.8861, 0.8439]]}, "structure_after_r2scan": {"lattice_angstrom": [[9.567, 5.524, 0.0], [-9.567, 5.524, 0.0], [0.0, 0.0, 45.447]], "sites_fractional": [["Ga", 0.0058, 0.502, 0.618], ["Ga", 0.1679, 0.8367, 0.6185], ["Ga", 0.0045, 0.9989, 0.6163], ["Ga", 0.1584, 0.326, 0.6189], ["Ga", 0.3338, 0.6654, 0.6194], ["Ga", 0.3328, 0.1692, 0.6194], ["Ga", 0.5009, 0.5, 0.6087], ["Ga", 0.6678, 0.8324, 0.617], ["Ga", 0.4967, 0.9905, 0.6194], ["Ga", 0.6657, 0.3343, 0.6172], ["Ga", 0.8367, 0.6682, 0.6172], ["Ga", 0.8315, 0.1729, 0.6164], ["N", 0.1703, 0.6694, 0.6039], ["N", 0.3365, 0.0032, 0.6045], ["N", 0.1678, 0.168, 0.6028], ["N", 0.3295, 0.4957, 0.6043], ["N", 0.4997, 0.8284, 0.6032], ["N", 0.5001, 0.3328, 0.6024], ["N", 0.6691, 0.6668, 0.6023], ["N", 0.835, 0.0034, 0.6039], ["N", 0.6604, 0.1637, 0.6036], ["N", 0.8363, 0.4997, 0.6037], ["N", 0.001, 0.8319, 0.6024], ["N", 0.0005, 0.3354, 0.6027], ["Ga", 0.1671, 0.6676, 0.561], ["Ga", 0.334, 0.0005, 0.5614], ["Ga", 0.1672, 0.1671, 0.5605], ["Ga", 0.3301, 0.4995, 0.5601], ["Ga", 0.4996, 0.8331, 0.5607], ["Ga", 0.4996, 0.3306, 0.5594], ["Ga", 0.6693, 0.6689, 0.5592], ["Ga", 0.8341, 0.0011, 0.5607], ["Ga", 0.665, 0.1654, 0.5607], ["Ga", 0.8344, 0.5, 0.5608], ["Ga", 0.0009, 0.8333, 0.5601], ["Ga", 0.0001, 0.3339, 0.5603], ["N", 0.0, 0.5, 0.5461], ["N", 0.1667, 0.8333, 0.5461], ["N", 0.0, 0.0, 0.5461], ["N", 0.1667, 0.3333, 0.5461], ["N", 0.3333, 0.6667, 0.5461], ["N", 0.3333, 0.1667, 0.5461], ["N", 0.5, 0.5, 0.5461], ["N", 0.6667, 0.8333, 0.5461], ["N", 0.5, 0.0, 0.5461], ["N", 0.6667, 0.3333, 0.5461], ["N", 0.8333, 0.6667, 0.5461], ["N", 0.8333, 0.1667, 0.5461], ["Ga", 0.0, 0.5, 0.5031], ["Ga", 0.1667, 0.8333, 0.5031], ["Ga", 0.0, 0.0, 0.5031], ["Ga", 0.1667, 0.3333, 0.5031], ["Ga", 0.3333, 0.6667, 0.5031], ["Ga", 0.3333, 0.1667, 0.5031], ["Ga", 0.5, 0.5, 0.5031], ["Ga", 0.6667, 0.8333, 0.5031], ["Ga", 0.5, 0.0, 0.5031], ["Ga", 0.6667, 0.3333, 0.5031], ["Ga", 0.8333, 0.6667, 0.5031], ["Ga", 0.8333, 0.1667, 0.5031], ["N", 0.1667, 0.6667, 0.489], ["N", 0.3333, 1.0, 0.489], ["N", 0.1667, 0.1667, 0.489], ["N", 0.3333, 0.5, 0.489], ["N", 0.5, 0.8333, 0.489], ["N", 0.5, 0.3333, 0.489], ["N", 0.6667, 0.6667, 0.489], ["N", 0.8333, 1.0, 0.489], ["N", 0.6667, 0.1667, 0.489], ["N", 0.8333, 0.5, 0.489], ["N", 0.0, 0.8333, 0.489], ["N", 1.0, 0.3333, 0.489], ["Ga", 0.1667, 0.6667, 0.4459], ["Ga", 0.3333, 1.0, 0.4459], ["Ga", 0.1667, 0.1667, 0.4459], ["Ga", 0.3333, 0.5, 0.4459], ["Ga", 0.5, 0.8333, 0.4459], ["Ga", 0.5, 0.3333, 0.4459], ["Ga", 0.6667, 0.6667, 0.4459], ["Ga", 0.8333, 1.0, 0.4459], ["Ga", 0.6667, 0.1667, 0.4459], ["Ga", 0.8333, 0.5, 0.4459], ["Ga", 0.0, 0.8333, 0.4459], ["Ga", 1.0, 0.3333, 0.4459], ["N", 0.0, 0.5, 0.4318], ["N", 0.1667, 0.8333, 0.4318], ["N", 0.0, 0.0, 0.4318], ["N", 0.1667, 0.3333, 0.4318], ["N", 0.3333, 0.6667, 0.4318], ["N", 0.3333, 0.1667, 0.4318], ["N", 0.5, 0.5, 0.4318], ["N", 0.6667, 0.8333, 0.4318], ["N", 0.5, 0.0, 0.4318], ["N", 0.6667, 0.3333, 0.4318], ["N", 0.8333, 0.6667, 0.4318], ["N", 0.8333, 0.1667, 0.4318], ["Ga", 0.0, 0.5, 0.3888], ["Ga", 0.1667, 0.8333, 0.3888], ["Ga", 0.0, 0.0, 0.3888], ["Ga", 0.1667, 0.3333, 0.3888], ["Ga", 0.3333, 0.6667, 0.3888], ["Ga", 0.3333, 0.1667, 0.3888], ["Ga", 0.5, 0.5, 0.3888], ["Ga", 0.6667, 0.8333, 0.3888], ["Ga", 0.5, 0.0, 0.3888], ["Ga", 0.6667, 0.3333, 0.3888], ["Ga", 0.8333, 0.6667, 0.3888], ["Ga", 0.8333, 0.1667, 0.3888], ["N", 0.1667, 0.6667, 0.3747], ["N", 0.3333, 1.0, 0.3747], ["N", 0.1667, 0.1667, 0.3747], ["N", 0.3333, 0.5, 0.3747], ["N", 0.5, 0.8333, 0.3747], ["N", 0.5, 0.3333, 0.3747], ["N", 0.6667, 0.6667, 0.3747], ["N", 0.8333, 1.0, 0.3747], ["N", 0.6667, 0.1667, 0.3747], ["N", 0.8333, 0.5, 0.3747], ["N", 0.0, 0.8333, 0.3747], ["N", 1.0, 0.3333, 0.3747], ["H", 0.3333, 1.0, 0.3523], ["H", 0.1667, 0.1667, 0.3523], ["H", 0.3333, 0.5, 0.3523], ["H", 0.5, 0.8333, 0.3523], ["H", 0.6667, 0.6667, 0.3523], ["H", 0.6667, 0.1667, 0.3523], ["H", 0.8333, 0.5, 0.3523], ["H", 0.0, 0.8333, 0.3523], ["H", 1.0, 0.3333, 0.3523], ["Ga", 0.0012, 0.5007, 0.0092], ["Ga", 0.1634, 0.8374, 0.9985], ["Ga", 0.9974, 0.0005, 0.9985], ["Ga", 0.1664, 0.333, 0.0], ["Ga", 0.3326, 0.6643, 0.0013], ["Ga", 0.3303, 0.1639, 0.9988], ["Ga", 0.5005, 0.4951, 0.9975], ["Ga", 0.6627, 0.8347, 0.9999], ["Ga", 0.4947, 0.9973, 0.0004], ["Ga", 0.6706, 0.3329, 0.9997], ["Ga", 0.8315, 0.6685, 0.9991], ["Ga", 0.8294, 0.1656, 0.9996], ["N", 0.1666, 0.671, 0.0145], ["N", 0.3298, 0.999, 0.0143], ["N", 0.1645, 0.1652, 0.0136], ["N", 0.3354, 0.4977, 0.0141], ["N", 0.4973, 0.8321, 0.0148], ["N", 0.5006, 0.3303, 0.0131], ["N", 0.6634, 0.6654, 0.0129], ["N", 0.8325, 0.0006, 0.0139], ["N", 0.664, 0.1647, 0.0144], ["N", 0.8342, 0.5037, 0.0147], ["N", 0.9968, 0.834, 0.0137], ["N", 0.9978, 0.3315, 0.0148], ["Ga", 0.1691, 0.6702, 0.0579], ["Ga", 0.3331, 0.0004, 0.0568], ["Ga", 0.1664, 0.1657, 0.0565], ["Ga", 0.3345, 0.4994, 0.0567], ["Ga", 0.5005, 0.8338, 0.0572], ["Ga", 0.4993, 0.3328, 0.0562], ["Ga", 0.6654, 0.6662, 0.0562], ["Ga", 0.8336, 0.9998, 0.0566], ["Ga", 0.6661, 0.1661, 0.0569], ["Ga", 0.8311, 0.5008, 0.058], ["Ga", 0.9997, 0.8338, 0.0565], ["Ga", 0.9997, 0.3305, 0.0581], ["N", 0.0, 0.5, 0.0712], ["N", 0.1667, 0.8333, 0.0712], ["N", 0.0, 0.0, 0.0712], ["N", 0.1667, 0.3333, 0.0712], ["N", 0.3333, 0.6667, 0.0712], ["N", 0.3333, 0.1667, 0.0712], ["N", 0.5, 0.5, 0.0712], ["N", 0.6667, 0.8333, 0.0712], ["N", 0.5, 0.0, 0.0712], ["N", 0.6667, 0.3333, 0.0712], ["N", 0.8333, 0.6667, 0.0712], ["N", 0.8333, 0.1667, 0.0712], ["Ga", 0.0, 0.5, 0.1143], ["Ga", 0.1667, 0.8333, 0.1143], ["Ga", 0.0, 0.0, 0.1143], ["Ga", 0.1667, 0.3333, 0.1143], ["Ga", 0.3333, 0.6667, 0.1143], ["Ga", 0.3333, 0.1667, 0.1143], ["Ga", 0.5, 0.5, 0.1143], ["Ga", 0.6667, 0.8333, 0.1143], ["Ga", 0.5, 0.0, 0.1143], ["Ga", 0.6667, 0.3333, 0.1143], ["Ga", 0.8333, 0.6667, 0.1143], ["Ga", 0.8333, 0.1667, 0.1143], ["N", 0.1667, 0.6667, 0.1284], ["N", 0.3333, 1.0, 0.1284], ["N", 0.1667, 0.1667, 0.1284], ["N", 0.3333, 0.5, 0.1284], ["N", 0.5, 0.8333, 0.1284], ["N", 0.5, 0.3333, 0.1284], ["N", 0.6667, 0.6667, 0.1284], ["N", 0.8333, 1.0, 0.1284], ["N", 0.6667, 0.1667, 0.1284], ["N", 0.8333, 0.5, 0.1284], ["N", 0.0, 0.8333, 0.1284], ["N", 1.0, 0.3333, 0.1284], ["Ga", 0.1667, 0.6667, 0.1714], ["Ga", 0.3333, 1.0, 0.1714], ["Ga", 0.1667, 0.1667, 0.1714], ["Ga", 0.3333, 0.5, 0.1714], ["Ga", 0.5, 0.8333, 0.1714], ["Ga", 0.5, 0.3333, 0.1714], ["Ga", 0.6667, 0.6667, 0.1714], ["Ga", 0.8333, 1.0, 0.1714], ["Ga", 0.6667, 0.1667, 0.1714], ["Ga", 0.8333, 0.5, 0.1714], ["Ga", 0.0, 0.8333, 0.1714], ["Ga", 1.0, 0.3333, 0.1714], ["N", 0.0, 0.5, 0.1855], ["N", 0.1667, 0.8333, 0.1855], ["N", 0.0, 0.0, 0.1855], ["N", 0.1667, 0.3333, 0.1855], ["N", 0.3333, 0.6667, 0.1855], ["N", 0.3333, 0.1667, 0.1855], ["N", 0.5, 0.5, 0.1855], ["N", 0.6667, 0.8333, 0.1855], ["N", 0.5, 0.0, 0.1855], ["N", 0.6667, 0.3333, 0.1855], ["N", 0.8333, 0.6667, 0.1855], ["N", 0.8333, 0.1667, 0.1855], ["Ga", 0.0, 0.5, 0.2286], ["Ga", 0.1667, 0.8333, 0.2286], ["Ga", 0.0, 0.0, 0.2286], ["Ga", 0.1667, 0.3333, 0.2286], ["Ga", 0.3333, 0.6667, 0.2286], ["Ga", 0.3333, 0.1667, 0.2286], ["Ga", 0.5, 0.5, 0.2286], ["Ga", 0.6667, 0.8333, 0.2286], ["Ga", 0.5, 0.0, 0.2286], ["Ga", 0.6667, 0.3333, 0.2286], ["Ga", 0.8333, 0.6667, 0.2286], ["Ga", 0.8333, 0.1667, 0.2286], ["N", 0.1667, 0.6667, 0.2427], ["N", 0.3333, 1.0, 0.2427], ["N", 0.1667, 0.1667, 0.2427], ["N", 0.3333, 0.5, 0.2427], ["N", 0.5, 0.8333, 0.2427], ["N", 0.5, 0.3333, 0.2427], ["N", 0.6667, 0.6667, 0.2427], ["N", 0.8333, 1.0, 0.2427], ["N", 0.6667, 0.1667, 0.2427], ["N", 0.8333, 0.5, 0.2427], ["N", 0.0, 0.8333, 0.2427], ["N", 1.0, 0.3333, 0.2427], ["H", 0.3333, 1.0, 0.2651], ["H", 0.1667, 0.1667, 0.2651], ["H", 0.3333, 0.5, 0.2651], ["H", 0.5, 0.8333, 0.2651], ["H", 0.6667, 0.6667, 0.2651], ["H", 0.6667, 0.1667, 0.2651], ["H", 0.8333, 0.5, 0.2651], ["H", 0.0, 0.8333, 0.2651], ["H", 1.0, 0.3333, 0.2651], ["O", 0.3498, 0.2641, 0.8194], ["O", 0.497, 0.903, 0.9055], ["Y", 0.6485, 0.0407, 0.8165], ["Y", 0.8612, 0.0347, 0.6758], ["O", 0.3051, 0.0586, 0.7771], ["Y", 0.5075, 0.7569, 0.8722], ["O", 0.1548, 0.3386, 0.9605], ["O", 0.5801, 0.1927, 0.8468], ["O", 0.3587, 0.7524, 0.7239], ["O", 0.0986, 0.1384, 0.7787], ["O", 0.5434, 0.1242, 0.7264], ["Y", 0.8875, 0.003, 0.7472], ["O", 0.8273, 0.6685, 0.9582], ["O", 0.9616, 0.8944, 0.7156], ["O", 0.7149, 0.9147, 0.7114], ["O", 0.7081, 0.358, 0.9605], ["O", 0.1365, 0.3205, 0.6593], ["O", 0.6848, 0.8252, 0.6568], ["O", 0.6674, 0.8517, 0.9594], ["Y", 0.9635, 0.5204, 0.8064], ["O", 0.7867, 0.4545, 0.8427], ["O", 0.4929, 0.4693, 0.9569], ["O", 0.6287, 0.1756, 0.9071], ["O", 0.0579, 0.0758, 0.8399], ["O", 0.712, 0.4527, 0.9008], ["Y", 0.1694, 0.0116, 0.6888], ["O", 0.3719, 0.1955, 0.8982], ["Y", 0.9816, 0.7302, 0.7478], ["Y", 0.3839, 0.4882, 0.8194], ["Y", 0.8778, 0.5155, 0.9308], ["O", 0.4863, 0.9824, 0.9603], ["O", 0.3688, 0.4878, 0.7693], ["O", 0.6821, 0.7292, 0.8992], ["Y", 0.588, 0.3355, 0.8115], ["Zr", 0.3016, 0.7946, 0.8193], ["O", 0.7615, 0.7699, 0.7595], ["O", 0.0047, 0.8528, 0.7901], ["O", 0.1889, 0.865, 0.7203], ["Y", 0.0022, 0.2198, 0.8108], ["Y", 0.333, 0.4991, 0.9344], ["O", 0.468, 0.9115, 0.8477], ["O", 0.1596, 0.8465, 0.9584], ["Zr", 0.7624, 0.3001, 0.8714], ["Y", 0.31, 0.2524, 0.7602], ["O", 0.5058, 0.9627, 0.6597], ["Y", 0.333, 0.3808, 0.6855], ["Y", 0.2097, 0.5536, 0.7528], ["O", 0.8292, 0.6618, 0.6571], ["O", 0.1649, 0.7005, 0.7821], ["Y", 0.4349, 0.0452, 0.8779], ["Zr", 0.0193, 0.3569, 0.6928], ["Y", 0.14, 0.503, 0.8751], ["Zr", 0.1636, 0.0127, 0.9298], ["Zr", 0.6518, 0.0315, 0.9333], ["Zr", 0.069, 0.7787, 0.8726], ["Y", 0.6208, 0.1589, 0.6825], ["Y", 0.7646, 0.7379, 0.6941], ["Y", 0.5252, 0.3056, 0.9325], ["O", 0.5437, 0.3564, 0.7633], ["Y", 0.9992, 0.2155, 0.9271], ["O", 0.9652, 0.8376, 0.9072], ["Y", 0.8898, 0.9522, 0.8725], ["O", 0.8429, 0.2078, 0.8458], ["O", 0.8067, 0.0082, 0.9118], ["O", 0.0397, 0.4007, 0.7832], ["O", 0.8262, 0.1902, 0.6569], ["O", 0.6575, 0.3406, 0.6574], ["O", 0.926, 0.3626, 0.9026], ["O", 0.3197, 0.6406, 0.9013], ["O", 0.9917, 0.9943, 0.9573], ["O", 0.8131, 0.0175, 0.792], ["O", 0.2046, 0.4424, 0.7124], ["Y", 0.7201, 0.3279, 0.7487], ["O", 0.3214, 0.1525, 0.9581], ["O", 0.4578, 0.4961, 0.8667], ["O", 0.8133, 0.3141, 0.706], ["O", 0.0206, 0.5085, 0.659], ["O", 0.2333, 0.9157, 0.9009], ["O", 0.0387, 0.5571, 0.7177], ["O", 0.8384, 0.537, 0.7743], ["O", 0.4565, 0.8965, 0.7896], ["O", 0.5298, 0.5898, 0.7039], ["O", 0.1737, 0.85, 0.6583], ["O", 0.7738, 0.5736, 0.7195], ["Zr", 0.8017, 0.8138, 0.9349], ["O", 0.8946, 0.7641, 0.8515], ["Y", 0.7918, 0.7981, 0.8071], ["Y", 0.8395, 0.4997, 0.6818], ["O", 0.0999, 0.6484, 0.8446], ["O", 0.0884, 0.1017, 0.9015], ["O", 0.3367, 0.6537, 0.6594], ["O", 0.0662, 0.6441, 0.9037], ["O", 0.9635, 0.1737, 0.7126], ["Y", 0.2961, 0.7896, 0.931], ["Y", 0.5928, 0.5664, 0.7515], ["Y", 0.2487, 0.2567, 0.869], ["O", 0.2248, 0.9242, 0.8407], ["O", 0.6198, 0.5703, 0.8138], ["O", 0.2761, 0.2135, 0.7149], ["O", 0.186, 0.3649, 0.9017], ["O", 0.167, 0.3715, 0.8406], ["O", 0.3335, 0.1998, 0.6586], ["Y", 0.3793, 0.9433, 0.7488], ["O", 0.697, 0.2342, 0.7907], ["Zr", 0.1614, 0.0231, 0.8079], ["O", 0.3454, 0.6518, 0.835], ["Y", 0.5103, 0.782, 0.6897], ["Y", 0.1968, 0.7097, 0.6879], ["Y", 0.6828, 0.5763, 0.8659], ["O", 0.8232, 0.1688, 0.9596], ["O", 0.3091, 0.6477, 0.9619], ["O", 0.0107, 0.994, 0.6562], ["O", 0.7011, 0.8661, 0.8437]]}, "definitions": "The barrier for holes is the channel's valence edge less the insulator's, and that for electrons is the insulator's conduction edge less the channel's. By our own rule, the glass's valence edge passes over one filled level for every 20 anions, which in oxides usually puts it 0.2 to 0.7 eV under the highest, and with nitrogen can put it further. Its conduction edge passes over up to as many empty levels that are spread over fewer than ten atoms.", "run_times": ["r²SCAN and HSE06 on the channel's crystal (4 atoms): 11 s on 16 vCPUs (Intel Xeon).", "melt, quench and vibrations of the glass with PET-MAD, 6 runs (104 atoms): 812 to 2,100 s each on 4 vCPUs (AMD EPYC, Intel Xeon).", "r²SCAN relaxation of the glass in the DFT code, 6 runs (104 atoms): 89 to 534 s each on 16 vCPUs (AMD EPYC).", "levels of the glass in the DFT code, once with HSE06 and twice with dielectric-dependent PBE0, 6 runs (104 atoms): 220 to 393 s each on 16 vCPUs (AMD EPYC).", "melt and quench of the insulator on the channel with PET-MAD, 10 runs (281 atoms): 945 to 1,858 s each on 16 vCPUs (AMD EPYC, Intel Xeon).", "r²SCAN relaxation of the stack in the DFT code, 10 runs (371 atoms): 319 to 731 s each on 16 vCPUs (AMD EPYC, Intel Xeon)."]}